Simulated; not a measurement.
{"formula": "BaPr2MnS5", "space_group": "I4/mcm", "property": "phonon spectrum", "method": {"name": "harmonic phonons by finite displacements in r²SCAN", "program": "Our DFT code for the forces and phonopy 4.13 for the interpolation, with our own scripts for the force constants and sums", "known_error": "In our tests of r²SCAN on magnetic insulators, mostly with a U, the highest optical frequency at Γ, without any longitudinal shift, was typically 1% from the measured one and at worst 35% (17 crystals), and the entropy, which lacks the spins' part, up to 22% too low (4)."}, "notes": ["The force constants are from frozen waves at 4 distinct wavevectors, on a superlattice that is at least 15 Å across.", "The LO–TO splitting is from Born charges and ε∞ found by perturbation theory in our DFT code with PBEsol+U, on the crystal as relaxed in PBEsol+U, with a U of 3.9 eV on Mn, so the longitudinal modes and the highest frequency are less sure than the rest.", "The optical frequencies at Γ are without the shift of the longitudinal modes.", "The sums over the modes are given whether or not the crystal survives to each temperature, and leave out anharmonicity, thermal expansion and the spins' part.", "The sums also lack the part of the 4f electrons that are held in the core.", "An instability between the calculated wavevectors could be missed, as could a weak one to a uniform strain.", "The Debye temperature is that of a Debye spectrum with the same mean frequency, and can lie far from the usual one, which rests on the sound waves.", "The dispersion's lines are in the reciprocal axes of the conventional cell, and run from Γ up to the wave that doubles the primitive cell. A point with * is interpolated, which is least sure for the lowest branches, and can make a real mode imaginary. At ζ = 0 the longitudinal modes have their shift for that direction.", "Wavevectors q are in the reciprocal axes of the conventional cell.", "Our tests of these vibrations against measurement had no crystal with a partly filled 4f shell in the core.", "The remaining notes are on the crystal's structure and ground state.", "Pr is calculated as trivalent, with its 4f electrons held in the core, so their moment and levels are left out. Its PAW file is pslibrary's, regenerated with an added f projector that was set by agreement with VASP.", "r²SCAN can choose the wrong magnetic order, or give one to a crystal that really has none."], "caution": "The crystal's structure or ground state is in some doubt; see the notes after the results.", "structure": {"cell": {"a": 7.963, "c": 13.801}, "sites": [["Ba", "4a", 0, 0, 0.25], ["Pr", "8h", 0.1618, 0.6618, 0], ["Mn", "4b", 0, 0.5, 0.25], ["S", "4c", 0, 0, 0], ["S", "16l", 0.1508, 0.6508, 0.3659]], "relaxed_in": "r²SCAN", "starting_structure": "a measured one from the Crystallography Open Database"}, "values": {"has_imaginary_modes": false, "highest_frequency_cm-1": 403, "optical_frequencies_at_gamma_cm-1": [58, 67, 67, 70, 73, 73, 75, 75, 77, 89, 90, 97, 97, 117, 117, 118, 122, 128, 129, 129, 129, 132, 132, 137, 150, 152, 152, 154, 157, 157, 159, 159, 173, 173, 193, 200, 210, 211, 211, 212, 214, 248, 248, 337, 337, 359, 363, 363, 369, 371, 384], "highest_longitudinal_frequency_at_gamma_cm-1": 402, "frequencies_at_zone_boundary_cm-1": {"q = (0, 0, 1)": [45, 45, 59, 62, 62, 65, 71, 71, 77, 77, 83, 83, 86, 95, 97, 97, 99, 99, 121, 123, 124, 124, 130, 133, 133, 142, 146, 146, 156, 156, 157, 157, 162, 178, 178, 183, 183, 186, 193, 195, 197, 211, 211, 223, 250, 250, 337, 337, 362, 362, 368, 373, 378, 403], "q = (1/2, 0, 1/2)": [49, 49, 58, 58, 67, 67, 76, 76, 79, 79, 82, 82, 91, 91, 95, 95, 108, 108, 117, 117, 118, 118, 125, 125, 142, 142, 142, 142, 149, 149, 158, 158, 169, 169, 180, 180, 185, 185, 198, 198, 206, 206, 236, 236, 244, 244, 337, 337, 361, 361, 373, 373, 382, 382], "q = (1/2, 1/2, 0)": [55, 58, 59, 60, 64, 68, 69, 70, 74, 76, 77, 79, 83, 93, 105, 107, 110, 110, 114, 116, 117, 118, 123, 128, 134, 139, 145, 145, 150, 152, 159, 160, 165, 177, 178, 179, 180, 189, 189, 198, 202, 213, 230, 230, 243, 259, 336, 336, 362, 362, 364, 371, 374, 394]}, "dispersion_cm-1": {"(ζ, 0, 0)": {"ζ = 0": [0, 0, 0, 58, 67, 67, 69, 73, 73, 75, 76, 77, 89, 90, 97, 97, 117, 117, 118, 122, 128, 129, 129, 130, 132, 137, 150, 152, 152, 154, 157, 157, 159, 159, 173, 173, 180, 193, 200, 210, 211, 212, 214, 243, 248, 251, 337, 337, 359, 363, 369, 371, 378, 384], "ζ = 1/2*": [44, 52, 60, 61, 65, 71, 73, 73, 78, 81, 83, 84, 89, 91, 97, 97, 98, 111, 114, 117, 119, 120, 122, 131, 139, 142, 143, 144, 149, 149, 154, 164, 168, 169, 177, 183, 187, 187, 190, 200, 201, 211, 235, 237, 238, 250, 337, 337, 365, 365, 366, 370, 378, 389], "ζ = 1": [45, 45, 59, 62, 62, 65, 71, 71, 77, 77, 83, 83, 86, 95, 97, 97, 99, 99, 121, 123, 124, 124, 130, 133, 133, 142, 146, 146, 156, 156, 157, 157, 162, 178, 178, 183, 183, 186, 193, 195, 197, 211, 211, 223, 250, 250, 337, 337, 362, 362, 368, 373, 378, 403]}, "(ζ, ζ, 0)": {"ζ = 0": [0, 0, 0, 58, 67, 67, 69, 73, 73, 75, 76, 77, 89, 90, 97, 97, 117, 117, 118, 122, 128, 129, 129, 130, 132, 137, 150, 152, 152, 154, 157, 157, 159, 159, 173, 173, 180, 193, 200, 210, 211, 212, 214, 243, 248, 251, 337, 337, 359, 363, 369, 371, 378, 384], "ζ = 1/4*": [34, 35, 59, 62, 63, 66, 69, 71, 73, 78, 84, 86, 91, 92, 93, 101, 102, 112, 118, 119, 120, 124, 125, 130, 131, 135, 136, 149, 150, 151, 156, 168, 169, 171, 172, 179, 179, 194, 195, 204, 208, 208, 223, 240, 246, 255, 337, 337, 362, 363, 366, 371, 375, 390], "ζ = 1/2": [55, 58, 59, 60, 64, 68, 69, 70, 74, 76, 77, 79, 83, 93, 105, 107, 110, 110, 114, 116, 117, 118, 123, 128, 134, 139, 145, 145, 150, 152, 159, 160, 165, 177, 178, 179, 180, 189, 189, 198, 202, 213, 230, 230, 243, 259, 336, 336, 362, 362, 364, 371, 374, 394]}, "(0, 0, ζ)": {"ζ = 0": [0, 0, 0, 58, 67, 67, 73, 73, 75, 75, 77, 81, 89, 90, 97, 97, 117, 117, 118, 122, 128, 129, 129, 129, 132, 132, 140, 150, 152, 152, 157, 157, 159, 159, 173, 173, 193, 199, 210, 211, 211, 212, 213, 214, 248, 248, 337, 337, 359, 363, 363, 369, 384, 402], "ζ = 1/2*": [29, 29, 54, 58, 67, 67, 70, 70, 77, 77, 80, 80, 85, 88, 96, 96, 108, 108, 122, 123, 126, 127, 127, 133, 133, 138, 147, 148, 151, 151, 155, 155, 165, 165, 179, 179, 187, 190, 202, 206, 206, 211, 211, 220, 249, 249, 337, 337, 362, 362, 363, 371, 381, 402], "ζ = 1": [45, 45, 59, 62, 62, 65, 71, 71, 77, 77, 83, 83, 86, 95, 97, 97, 99, 99, 121, 123, 124, 124, 130, 133, 133, 142, 146, 146, 156, 156, 157, 157, 162, 178, 178, 183, 183, 186, 193, 195, 197, 211, 211, 223, 250, 250, 337, 337, 362, 362, 368, 373, 378, 403]}}, "density_of_states": {"bin_width_cm-1": 25, "percent_of_modes": [0, 2, 13, 14, 12, 12, 10, 10, 5, 6, 1, 0, 0, 4, 7, 4, 0]}, "mean_frequency_cm-1": 167, "mean_frequency_by_element_cm-1": {"Ba": 70, "Pr": 108, "Mn": 186, "S": 207}, "debye_temperature_of_the_mean_frequency_K": 321, "widest_gap_cm-1": 77, "branch_groups": [{"branches": 46, "range_cm-1": [0, 259], "kinetic_energy_percent": {"S": 50, "Pr": 26, "Ba": 13, "Mn": 11}}, {"branches": 2, "range_cm-1": [336, 337], "kinetic_energy_percent": {"S": 81, "Mn": 18}}, {"branches": 6, "range_cm-1": [359, 403], "kinetic_energy_percent": {"S": 86, "Mn": 13}}], "zero_point_energy_meV_per_atom": 31.1, "vibrational_free_energy_meV_per_atom": {"50 K": 30, "100 K": 26, "200 K": 5, "298 K": -26, "600 K": -165, "1000 K": -409}, "vibrational_entropy_J_per_K_mol_atoms": {"50 K": 4.4, "100 K": 12.9, "200 K": 26.2, "298 K": 35.2, "600 K": 52.0, "1000 K": 64.6}, "isochoric_heat_capacity_J_per_K_mol_atoms": {"50 K": 8.4, "100 K": 16.1, "200 K": 21.6, "298 K": 23.3, "600 K": 24.5, "1000 K": 24.8}, "isochoric_specific_heat_at_298_K_J_per_g_K": 0.331, "mean_on_site_force_constant_N_per_m": {"Ba": 44, "Pr": 115, "Mn": 140, "S": 98}, "rms_displacement_along_one_axis_at_298_K_Å": {"Ba": 0.115, "Pr": 0.088, "Mn": 0.094, "S": 0.107}, "rms_displacement_along_one_axis_at_0_K_Å": {"Ba": 0.043, "Pr": 0.036, "Mn": 0.046, "S": 0.057}, "rms_displacement_by_axis_at_298_K_Å": {"Ba": {"c": 0.122, "perpendicular to c": 0.111}, "Pr": {"c": 0.094, "perpendicular to c": 0.085}, "Mn": {"c": 0.079, "perpendicular to c": 0.101}, "S": {"c": 0.108, "perpendicular to c": 0.107}}}, "ground_state": {"method": "r²SCAN", "program": "our DFT code", "energy_above_hull_meV_per_atom": 0, "magnetic_order_without_4f_moments": "antiferromagnetic"}, "notes_on_the_results": {"notes": ["The zone's boundary is listed only where a wave doubles the cell. The softest mode there has 60% of its kinetic energy on Pr and 22% on S, and moves the atoms mostly perpendicular to c. Pr moves furthest.", "The forces are those of its calculated antiferromagnetic order at 0 K.", "The remaining notes are on the crystal's structure and ground state.", "Without a U, the gap in r²SCAN of a compound with moments on an open d shell can be several times too narrow."]}, "run_times": {"this_property": ["Our DFT code, r²SCAN single point (18 atoms, 4×4×4 k-mesh, spin-polarised): 65 s on 4 vCPUs (AMD EPYC).", "Our DFT code, r²SCAN single point, 41 runs (spin-polarised): from 26 s (18 atoms, 4×4×4 k-mesh) to 82 s (36 atoms, 32 k-points) on 16 vCPUs (AMD EPYC), summing to 38 min.", "Our DFT code, PBEsol+U single point, 2 runs (18 atoms, spin-polarised): 38 s (3×3×3 k-mesh) and 80 s (5×5×5 k-mesh) on 4 vCPUs (AMD EPYC).", "Our DFT code, PBEsol+U relaxation (18 atoms, 3×3×3 k-mesh, spin-polarised, 6 steps): 2.7 min on 4 vCPUs (AMD EPYC).", "Our DFT code, PBEsol+U single point with band energies, 3 runs (18 atoms, 5×5×5 k-mesh, spin-polarised): from 27 s (bands at 23 k-points) to 84 s (bands at 41 k-points) on 16 vCPUs, summing to 2.4 min.", "Our DFT code, PBEsol+U DFPT permittivity and Born charges with their ground state (18 atoms, 75 k-points, 144-point k-mesh for the field's response in a reduced basis, spin-polarised): 8.2 min on 16 vCPUs (AMD EPYC).", "phonopy, phonon spectrum and thermal properties from given force constants (18 atoms): 4 s on 4 vCPUs (AMD EPYC).", "phonopy, phonon density of states from given force constants (18 atoms): 2 s on 4 vCPUs (AMD EPYC).", "phonopy, phonon dispersion from given force constants (18 atoms): 2 s on 4 vCPUs (AMD EPYC).", "Together these used 13 vCPU-hours."]}}